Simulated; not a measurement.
{"material": "monolayer SnO on IrTe₂", "family": "contacts to monolayer semiconductors", "design": {"channel": "SnO", "contact": "IrTe2", "face": null}, "system": "monolayer SnO on IrTe₂", "channel": "SnO", "contact": "IrTe₂", "contact_structure": "1T", "contact_face": "(0001)", "method": "One unstrained sheet on a slab of the contact, relaxed in r²SCAN+rVV10 by our DFT code, with 0.1 eV of Gaussian smearing, from a structure that the learned potential PET-MAD had chosen and relaxed. The Fermi level and the electrostatic potential are from r²SCAN+rVV10 single points in our DFT code. The work of separation is from r²SCAN+rVV10 single points on the whole and its two parts, in our DFT code. The free sheet's HSE06 band edges, from our DFT code, with corrections for spin–orbit coupling and the k-mesh from r²SCAN+rVV10 in VASP 6.6.1 (our patched build), are placed by the electrostatic potential at the sheet's innermost atoms. The values are the cells' weighted mean. The contact's top face has distorted and its underside hasn't, so the change in the vacuum level is counted from that top face, with the sheet removed and the contact's atoms left in place. That face's work function is from a single point on each bare slab, in r²SCAN+rVV10 in our DFT code, and wasn't checked against experiment.", "check_against_measurements": {"summary": "Against published spectra of 18 monolayers on clean conductors (such as those of Bruix et al.), hole barriers were 0.20 eV off (root mean square, and 0.64 at worst), and the change from one channel to another 0.13 eV off, while three monolayer transistors' electron barriers (Xing et al. and Liu et al.) were 0.16 to 0.63 eV under the calculated ones. The change from one contact to another is much less sure: in those spectra it was 0.23 eV off, no better than predicting no change (0.20), and in devices, mostly of thicker flakes that were calculated as one sheet, it was 0.34 eV off against 0.42, a gain that rests on one laboratory's series, with only 5 of 14 large calculated changes measured at half their size or more. One more measured contact gave no result, as its relaxation didn't settle. A later comparison, with one spectrum each of MoSSe, WSSe, PtTe₂, phosphorene, arsenene and PbI₂ (such as that of Sakano et al.), was worse: their hole barriers were 0.38 eV off (0.73 for phosphorene), and a change of channel 0.41 eV, against 0.73 for predicting none. Beyond those, only the dichalcogenides of Mo and W, PtSe₂, InSe and GaSe were compared. The other properties, the metallic compounds and most of the other contacts weren't.", "properties": {"electron barrier": {"bar": "missed, with an error of 0.23 eV in a change of contact in spectra, against 0.20 for predicting no change, though it met the bar in devices and, over all the spectra, for a change of channel", "least_change_taken_as_resolved": "0.45 eV"}, "hole barrier": {"bar": "missed, with an error of 0.23 eV in a change of contact in spectra, against 0.20 for predicting no change, though it met the bar in devices and, over all the spectra, for a change of channel", "least_change_taken_as_resolved": "0.45 eV"}}, "failed": {"a barrier's change between two contacts, against spectra": "an error in a change of 0.23 eV, against a bar of 0.40 and 0.20 for predicting no change, though it beat that against devices"}}, "limits": "This is an ideal, clean and static contact to an undoped sheet, unlike a metal that is evaporated straight onto one. The free sheet's edges are moved rigidly, which leaves out the contact's screening of the gap and the mixing of their states. Barriers read from transistors can be far lower. Only pure Fe, Co and Ni have spin, and no charge density wave is looked for, though a contact's free top layer can relax into one. The sheet can shift one thin slab's work function by up to about 0.3 eV.", "definitions": "The electron barrier is the sheet's conduction edge less the Fermi level, and the hole barrier the Fermi level less its valence edge. The spacing is between the two facing planes of atoms. The work of separation parts the two without letting either relax.", "free_sheet": {"structure": "litharge type", "lattice_A": [3.755, 3.755], "ionisation_energy_eV": 6.131, "electron_affinity_eV": 2.143}, "values": {"electron_barrier_eV": 2.253, "hole_barrier_eV": 1.735, "work_function_of_slab_underside_eV": 5.098, "work_function_of_bare_top_face_eV": 4.98, "vacuum_level_change_on_adding_sheet_eV": -0.565, "rigid_work_of_separation_J_per_m2": 0.322, "spacing_between_outer_planes_A": 3.252}, "cells": [{"contact_thickness": "2 layers", "contact_strains": [0.008, -0.0301], "area_A2": 197.39, "weight": 0.682, "values": {"electron_barrier_eV": 2.254, "hole_barrier_eV": 1.734, "work_function_of_slab_underside_eV": 5.139, "work_function_of_bare_top_face_eV": 4.992, "vacuum_level_change_on_adding_sheet_eV": -0.578, "rigid_work_of_separation_J_per_m2": 0.301, "spacing_between_outer_planes_A": 3.299}, "largest_force_eV_per_A": 0.034, "structure_from_learned_potential": {"cell_A": [[3.755, 11.265, 0.0], [-15.019, 7.51, 0.0], [0.0, 0.0, 28.344]], "symbols": ["Sn", "Sn", "O", "O", "Sn", "Sn", "O", "O", "Sn", "Sn", "O", "O", "Sn", "Sn", "O", "O", "Sn", "Sn", "O", "O", "Sn", "Sn", "O", "O", "Sn", "Sn", "O", "O", "Sn", "Sn", "O", "O", "Sn", "Sn", "O", "O", "Sn", "Sn", "O", "O", "Sn", "Sn", "O", "O", "Sn", "Sn", "O", "O", "Sn", "Sn", "O", "O", "Sn", "Sn", "O", "O", "Te", "Te", "Te", "Te", "Te", "Te", "Te", "Te", "Te", "Te", "Te", "Te", "Te", "Te", "Te", "Ir", "Ir", "Ir", "Ir", "Ir", "Ir", "Ir", "Ir", "Ir", "Ir", "Ir", "Ir", "Ir", "Ir", "Ir", "Te", "Te", "Te", "Te", "Te", "Te", "Te", "Te", "Te", "Te", "Te", "Te", "Te", "Te", "Te", "Te", "Te", "Te", "Te", "Te", "Te", "Te", "Te", "Te", "Te", "Te", "Te", "Te", "Te", "Te", "Ir", "Ir", "Ir", "Ir", "Ir", "Ir", "Ir", "Ir", "Ir", "Ir", "Ir", "Ir", "Ir", "Ir", "Ir", "Te", "Te", "Te", "Te", "Te", "Te", "Te", "Te", "Te", "Te", "Te", "Te", "Te", "Te", "Te"], "positions_A": [[-11.441, 7.893, 21.246], [-9.543, 9.701, 18.845], [-11.437, 9.739, 20.016], [-9.544, 7.886, 20.12], [-11.423, 11.637, 21.14], [-9.532, 13.505, 18.794], [-11.429, 13.497, 19.931], [-9.546, 11.619, 19.962], [-11.436, 15.356, 21.141], [-9.54, 17.296, 18.856], [-11.422, 17.261, 20.027], [-9.553, 15.382, 19.973], [-7.7, 4.098, 21.325], [-5.82, 5.958, 18.972], [-7.687, 5.991, 20.185], [-5.795, 4.116, 20.217], [-7.66, 7.912, 21.275], [-5.792, 9.725, 18.835], [-7.669, 9.745, 20.026], [-5.797, 7.874, 20.082], [-7.675, 11.631, 21.165], [-5.761, 13.541, 18.874], [-7.677, 13.51, 19.999], [-5.793, 11.632, 19.997], [-7.713, 15.369, 21.211], [-5.776, 17.269, 18.944], [-7.683, 17.272, 20.079], [-5.804, 15.39, 20.113], [-3.897, 4.129, 21.344], [-2.088, 5.952, 18.883], [-3.932, 5.985, 20.126], [-2.045, 4.113, 20.134], [-3.902, 7.895, 21.226], [-2.036, 9.753, 18.832], [-3.921, 9.747, 20.012], [-2.049, 7.863, 20.011], [-3.934, 11.602, 21.211], [-2.002, 13.536, 18.971], [-3.913, 13.513, 20.094], [-2.038, 11.617, 20.071], [-0.159, 0.336, 21.254], [1.685, 2.209, 18.852], [-0.167, 2.23, 20.099], [1.705, 0.364, 20.076], [-0.128, 4.132, 21.222], [1.687, 5.982, 18.781], [-0.17, 5.984, 19.995], [1.709, 4.115, 19.984], [-0.155, 7.856, 21.164], [1.718, 9.78, 18.837], [-0.164, 9.738, 20.014], [1.713, 7.867, 19.964], [-0.175, 11.565, 21.273], [1.688, 13.493, 18.96], [-0.155, 13.499, 20.205], [1.705, 11.601, 20.12], [-8.892, 5.036, 15.243], [-11.371, 7.899, 15.604], [0.173, 0.123, 15.363], [-2.475, 3.082, 15.3], [-5.011, 5.94, 15.237], [-7.661, 8.802, 15.295], [-10.138, 11.665, 15.567], [1.424, 3.892, 15.32], [-1.178, 6.841, 15.316], [-3.794, 9.695, 15.272], [-6.418, 12.559, 15.238], [-8.855, 15.413, 15.563], [2.692, 7.646, 15.333], [0.037, 10.585, 15.356], [-2.558, 13.448, 15.215], [-7.212, 6.576, 13.894], [-9.963, 9.472, 14.074], [-13.042, 9.137, 13.988], [-0.732, 4.591, 13.956], [-3.318, 7.47, 13.874], [-5.979, 10.312, 13.896], [-8.718, 13.232, 14.047], [-11.802, 12.906, 13.951], [0.536, 8.36, 13.964], [-2.085, 11.196, 13.876], [-4.739, 14.079, 13.853], [-11.199, 5.732, 14.051], [-10.533, 16.659, 13.964], [1.773, 12.085, 13.979], [-4.602, 3.706, 13.849], [-9.423, 7.264, 12.638], [-11.637, 10.711, 12.456], [-0.262, 2.336, 12.645], [-2.879, 5.228, 12.516], [-5.508, 8.092, 12.506], [-8.194, 10.999, 12.643], [-10.389, 14.484, 12.439], [0.984, 6.112, 12.623], [-1.606, 8.982, 12.508], [-4.277, 11.83, 12.507], [-6.955, 14.776, 12.622], [-12.879, 6.973, 12.45], [2.256, 9.866, 12.621], [-0.371, 12.722, 12.527], [-6.79, 4.347, 12.49], [-8.761, 5.257, 9.831], [-11.265, 8.261, 9.831], [0.0, 0.0, 9.831], [-2.503, 3.004, 9.831], [-5.006, 6.008, 9.831], [-7.51, 9.012, 9.831], [-10.013, 12.016, 9.831], [1.252, 3.755, 9.831], [-1.252, 6.759, 9.831], [-3.755, 9.763, 9.831], [-6.258, 12.767, 9.831], [-8.761, 15.77, 9.831], [2.503, 7.51, 9.831], [0.0, 10.514, 9.831], [-2.503, 13.518, 9.831], [-7.092, 6.759, 8.451], [-9.596, 9.763, 8.451], [-13.351, 9.012, 8.451], [-0.834, 4.506, 8.451], [-3.338, 7.51, 8.451], [-5.841, 10.514, 8.451], [-8.344, 13.518, 8.451], [-12.099, 12.767, 8.451], [0.417, 8.261, 8.451], [-2.086, 11.265, 8.451], [-4.589, 14.268, 8.451], [-10.847, 6.008, 8.451], [-10.847, 16.521, 8.451], [1.669, 12.016, 8.451], [-4.589, 3.755, 8.451], [-9.179, 7.51, 7.0], [-11.682, 10.514, 7.0], [-0.417, 2.253, 7.0], [-2.92, 5.257, 7.0], [-5.424, 8.261, 7.0], [-7.927, 11.265, 7.0], [-10.43, 14.268, 7.0], [0.834, 6.008, 7.0], [-1.669, 9.012, 7.0], [-4.172, 12.016, 7.0], [-6.675, 15.02, 7.0], [-12.933, 6.759, 7.0], [2.086, 9.763, 7.0], [-0.417, 12.767, 7.0], [-6.675, 4.506, 7.0]]}, "structure_after_dft": {"cell_A": [[3.755, 11.265, 0.0], [-15.019, 7.51, 0.0], [0.0, 0.0, 28.344]], "symbols": ["Sn", "Sn", "O", "O", "Sn", "Sn", "O", "O", "Sn", "Sn", "O", "O", "Sn", "Sn", "O", "O", "Sn", "Sn", "O", "O", "Sn", "Sn", "O", "O", "Sn", "Sn", "O", "O", "Sn", "Sn", "O", "O", "Sn", "Sn", "O", "O", "Sn", "Sn", "O", "O", "Sn", "Sn", "O", "O", "Sn", "Sn", "O", "O", "Sn", "Sn", "O", "O", "Sn", "Sn", "O", "O", "Te", "Te", "Te", "Te", "Te", "Te", "Te", "Te", "Te", "Te", "Te", "Te", "Te", "Te", "Te", "Ir", "Ir", "Ir", "Ir", "Ir", "Ir", "Ir", "Ir", "Ir", "Ir", "Ir", "Ir", "Ir", "Ir", "Ir", "Te", "Te", "Te", "Te", "Te", "Te", "Te", "Te", "Te", "Te", "Te", "Te", "Te", "Te", "Te", "Te", "Te", "Te", "Te", "Te", "Te", "Te", "Te", "Te", "Te", "Te", "Te", "Te", "Te", "Te", "Ir", "Ir", "Ir", "Ir", "Ir", "Ir", "Ir", "Ir", "Ir", "Ir", "Ir", "Ir", "Ir", "Ir", "Ir", "Te", "Te", "Te", "Te", "Te", "Te", "Te", "Te", "Te", "Te", "Te", "Te", "Te", "Te", "Te"], "positions_A": [[-11.462, 7.871, 21.215], [-9.54, 9.627, 18.79], [-11.455, 9.676, 19.914], [-9.529, 7.861, 20.135], [-11.468, 11.594, 20.983], [-9.483, 13.434, 18.706], [-11.437, 13.416, 19.735], [-9.531, 11.558, 19.899], [-11.485, 15.247, 20.987], [-9.499, 17.202, 18.812], [-11.42, 17.163, 19.906], [-9.539, 15.285, 19.928], [-7.675, 4.027, 21.319], [-5.923, 5.86, 18.867], [-7.687, 5.942, 20.205], [-5.786, 4.068, 20.183], [-7.591, 7.902, 21.202], [-5.819, 9.691, 18.643], [-7.627, 9.702, 19.91], [-5.793, 7.809, 19.871], [-7.624, 11.575, 21.052], [-5.71, 13.55, 18.805], [-7.624, 13.453, 19.911], [-5.752, 11.582, 19.823], [-7.713, 15.277, 21.188], [-5.785, 17.232, 18.978], [-7.677, 17.211, 20.109], [-5.782, 15.335, 20.119], [-3.831, 4.095, 21.164], [-2.155, 5.818, 18.544], [-3.939, 5.893, 19.84], [-2.061, 4.019, 19.824], [-3.854, 7.817, 20.915], [-2.025, 9.716, 18.54], [-3.896, 9.677, 19.727], [-2.075, 7.759, 19.592], [-3.904, 11.482, 21.019], [-1.985, 13.521, 18.895], [-3.873, 13.461, 20.043], [-2.029, 11.541, 19.84], [-0.182, 0.253, 21.126], [1.702, 2.079, 18.707], [-0.193, 2.126, 19.915], [1.705, 0.284, 20.003], [-0.156, 4.09, 20.93], [1.722, 5.892, 18.519], [-0.211, 5.884, 19.603], [1.694, 4.04, 19.738], [-0.219, 7.725, 20.824], [1.759, 9.687, 18.652], [-0.186, 9.634, 19.747], [1.699, 7.761, 19.728], [-0.202, 11.42, 21.089], [1.664, 13.333, 18.797], [-0.137, 13.41, 20.114], [1.689, 11.469, 19.978], [-8.866, 4.987, 15.339], [-11.324, 7.873, 15.66], [0.225, 0.111, 15.467], [-2.444, 3.078, 15.373], [-4.978, 5.934, 15.361], [-7.648, 8.76, 15.36], [-10.109, 11.601, 15.621], [1.474, 3.846, 15.415], [-1.117, 6.836, 15.402], [-3.799, 9.684, 15.354], [-6.417, 12.5, 15.322], [-8.786, 15.365, 15.624], [2.768, 7.621, 15.454], [0.066, 10.591, 15.438], [-2.569, 13.42, 15.309], [-7.18, 6.533, 14.019], [-9.932, 9.436, 14.104], [-13.009, 9.11, 14.057], [-0.695, 4.579, 14.097], [-3.288, 7.457, 14.046], [-5.98, 10.281, 13.988], [-8.698, 13.192, 14.106], [-11.766, 12.885, 14.051], [0.602, 8.36, 14.113], [-2.085, 11.179, 14.02], [-4.739, 14.044, 13.966], [-11.155, 5.7, 14.117], [-10.48, 16.64, 14.071], [1.814, 12.081, 14.105], [-4.613, 3.702, 14.02], [-9.378, 7.209, 12.71], [-11.624, 10.703, 12.535], [-0.231, 2.33, 12.748], [-2.861, 5.199, 12.665], [-5.47, 8.051, 12.623], [-8.174, 10.959, 12.692], [-10.37, 14.476, 12.54], [1.022, 6.108, 12.75], [-1.552, 8.951, 12.655], [-4.269, 11.795, 12.599], [-6.934, 14.732, 12.694], [-12.848, 6.948, 12.539], [2.31, 9.857, 12.751], [-0.351, 12.701, 12.668], [-6.784, 4.3, 12.596], [-8.761, 5.257, 9.911], [-11.265, 8.261, 9.911], [0.0, 0.0, 9.911], [-2.503, 3.004, 9.911], [-5.006, 6.008, 9.911], [-7.51, 9.012, 9.911], [-10.013, 12.016, 9.911], [1.252, 3.755, 9.911], [-1.252, 6.759, 9.911], [-3.755, 9.763, 9.911], [-6.258, 12.767, 9.911], [-8.761, 15.77, 9.911], [2.503, 7.51, 9.911], [0.0, 10.514, 9.911], [-2.503, 13.518, 9.911], [-7.092, 6.759, 8.541], [-9.596, 9.763, 8.541], [-13.351, 9.012, 8.541], [-0.834, 4.506, 8.541], [-3.338, 7.51, 8.541], [-5.841, 10.514, 8.541], [-8.344, 13.518, 8.541], [-12.099, 12.767, 8.541], [0.417, 8.261, 8.541], [-2.086, 11.265, 8.541], [-4.589, 14.268, 8.541], [-10.847, 6.008, 8.541], [-10.847, 16.521, 8.541], [1.669, 12.016, 8.541], [-4.589, 3.755, 8.541], [-9.179, 7.51, 7.098], [-11.682, 10.514, 7.098], [-0.417, 2.253, 7.098], [-2.92, 5.257, 7.098], [-5.424, 8.261, 7.098], [-7.927, 11.265, 7.098], [-10.43, 14.268, 7.098], [0.834, 6.008, 7.098], [-1.669, 9.012, 7.098], [-4.172, 12.016, 7.098], [-6.675, 15.02, 7.098], [-12.933, 6.759, 7.098], [2.086, 9.763, 7.098], [-0.417, 12.767, 7.098], [-6.675, 4.506, 7.098]]}}, {"contact_thickness": "2 layers", "contact_strains": [0.0434, 0.004], "area_A2": 211.49, "weight": 0.318, "values": {"electron_barrier_eV": 2.25, "hole_barrier_eV": 1.739, "work_function_of_slab_underside_eV": 5.01, "work_function_of_bare_top_face_eV": 4.956, "vacuum_level_change_on_adding_sheet_eV": -0.537, "rigid_work_of_separation_J_per_m2": 0.367, "spacing_between_outer_planes_A": 3.152}, "largest_force_eV_per_A": 0.018, "structure_from_learned_potential": {"cell_A": [[3.755, 11.265, 0.0], [-18.774, 0.0, 0.0], [0.0, 0.0, 27.684]], "symbols": ["Sn", "Sn", "O", "O", "Sn", "Sn", "O", "O", "Sn", "Sn", "O", "O", "Sn", "Sn", "O", "O", "Sn", "Sn", "O", "O", "Sn", "Sn", "O", "O", "Sn", "Sn", "O", "O", "Sn", "Sn", "O", "O", "Sn", "Sn", "O", "O", "Sn", "Sn", "O", "O", "Sn", "Sn", "O", "O", "Sn", "Sn", "O", "O", "Sn", "Sn", "O", "O", "Sn", "Sn", "O", "O", "Sn", "Sn", "O", "O", "Te", "Te", "Te", "Te", "Te", "Te", "Te", "Te", "Te", "Te", "Te", "Te", "Te", "Te", "Te", "Ir", "Ir", "Ir", "Ir", "Ir", "Ir", "Ir", "Ir", "Ir", "Ir", "Ir", "Ir", "Ir", "Ir", "Ir", "Te", "Te", "Te", "Te", "Te", "Te", "Te", "Te", "Te", "Te", "Te", "Te", "Te", "Te", "Te", "Te", "Te", "Te", "Te", "Te", "Te", "Te", "Te", "Te", "Te", "Te", "Te", "Te", "Te", "Te", "Ir", "Ir", "Ir", "Ir", "Ir", "Ir", "Ir", "Ir", "Ir", "Ir", "Ir", "Ir", "Ir", "Ir", "Ir", "Te", "Te", "Te", "Te", "Te", "Te", "Te", "Te", "Te", "Te", "Te", "Te", "Te", "Te", "Te"], "positions_A": [[-17.567, 7.142, 20.171], [-15.647, 9.083, 17.895], [-17.603, 8.991, 18.95], [-15.699, 7.146, 18.961], [-17.666, 10.806, 20.249], [-15.716, 12.83, 18.094], [-17.632, 12.758, 19.216], [-15.739, 10.894, 19.171], [-17.65, 14.579, 20.482], [-15.824, 16.43, 18.026], [-17.654, 16.486, 19.344], [-15.749, 14.665, 19.364], [-13.878, 7.11, 20.218], [-11.831, 9.136, 18.198], [-13.817, 9.056, 19.165], [-11.944, 7.159, 19.141], [-13.935, 10.872, 20.47], [-12.02, 12.727, 18.158], [-13.875, 12.796, 19.376], [-11.976, 10.945, 19.495], [-13.809, 14.75, 20.394], [-11.976, 16.492, 17.83], [-13.85, 16.52, 19.031], [-11.961, 14.69, 19.15], [-10.219, 7.018, 20.546], [-8.293, 8.958, 18.384], [-10.123, 9.027, 19.639], [-8.266, 7.096, 19.575], [-10.098, 10.998, 20.638], [-8.314, 12.664, 18.031], [-10.121, 12.785, 19.299], [-8.254, 10.902, 19.419], [-10.053, 14.755, 20.264], [-8.142, 16.578, 17.882], [-10.063, 16.551, 18.963], [-8.221, 14.645, 19.001], [-6.356, 7.084, 20.684], [-4.629, 8.852, 18.123], [-6.407, 8.969, 19.495], [-4.515, 7.096, 19.471], [-6.3, 10.952, 20.443], [-4.525, 12.708, 17.904], [-6.381, 12.726, 19.098], [-4.529, 10.813, 19.106], [-6.38, 14.61, 20.25], [-4.393, 16.615, 18.154], [-6.347, 16.522, 19.164], [-4.487, 14.615, 19.09], [-2.529, 7.147, 20.41], [-0.767, 8.935, 17.866], [-2.635, 8.938, 19.071], [-0.731, 7.093, 19.103], [-2.61, 10.824, 20.229], [-0.723, 12.795, 17.97], [-2.651, 12.698, 19.076], [-0.741, 10.836, 19.022], [-2.693, 14.49, 20.406], [-0.779, 16.497, 18.234], [-2.619, 16.492, 19.487], [-0.777, 14.578, 19.334], [-0.003, -0.038, 14.936], [1.212, 3.702, 15.031], [-2.753, 3.038, 14.994], [-6.7, 2.3, 14.857], [-10.674, 1.497, 14.814], [-14.702, 0.689, 14.878], [2.45, 7.462, 14.937], [-1.548, 6.81, 14.934], [-5.547, 6.073, 14.86], [-9.558, 5.234, 14.867], [-13.558, 4.434, 14.933], [-0.237, 10.576, 14.881], [-4.212, 9.859, 14.8], [-8.228, 9.031, 14.781], [-12.303, 8.185, 14.88], [-0.524, 2.233, 13.658], [0.698, 5.945, 13.672], [-3.277, 5.266, 13.634], [-7.28, 4.545, 13.576], [-11.313, 3.747, 13.573], [-15.334, 2.949, 13.653], [2.012, 9.728, 13.626], [-1.953, 9.044, 13.573], [-5.96, 8.315, 13.545], [-10.024, 7.506, 13.6], [-14.077, 6.692, 13.635], [-4.445, 1.566, 13.572], [-8.427, 0.829, 13.491], [-8.712, 11.284, 13.537], [-12.766, 10.47, 13.644], [-2.213, 0.721, 12.28], [-1.044, 4.465, 12.316], [-5.01, 3.81, 12.258], [-9.042, 3.084, 12.221], [-13.095, 2.268, 12.26], [-17.075, 1.449, 12.319], [0.287, 8.199, 12.301], [-3.685, 7.518, 12.266], [-7.747, 6.803, 12.268], [-11.819, 6.006, 12.294], [-15.857, 5.186, 12.33], [-6.15, 0.042, 12.22], [-6.43, 10.574, 12.199], [-10.511, 9.766, 12.283], [-14.521, 8.962, 12.317], [0.0, 0.0, 9.61], [1.252, 3.755, 9.61], [-2.754, 3.004, 9.61], [-6.759, 2.253, 9.61], [-10.764, 1.502, 9.61], [-14.769, 0.751, 9.61], [2.503, 7.51, 9.61], [-1.502, 6.759, 9.61], [-5.507, 6.008, 9.61], [-9.512, 5.257, 9.61], [-13.518, 4.506, 9.61], [-0.25, 10.514, 9.61], [-4.256, 9.763, 9.61], [-8.261, 9.012, 9.61], [-12.266, 8.261, 9.61], [-0.501, 2.253, 8.335], [0.751, 6.008, 8.335], [-3.254, 5.257, 8.335], [-7.259, 4.506, 8.335], [-11.265, 3.755, 8.335], [-15.27, 3.004, 8.335], [2.003, 9.763, 8.335], [-2.003, 9.012, 8.335], [-6.008, 8.261, 8.335], [-10.013, 7.51, 8.335], [-14.018, 6.759, 8.335], [-4.506, 1.502, 8.335], [-8.511, 0.751, 8.335], [-8.761, 11.265, 8.335], [-12.767, 10.514, 8.335], [-2.253, 0.751, 7.0], [-1.001, 4.506, 7.0], [-5.006, 3.755, 7.0], [-9.012, 3.004, 7.0], [-13.017, 2.253, 7.0], [-17.022, 1.502, 7.0], [0.25, 8.261, 7.0], [-3.755, 7.51, 7.0], [-7.76, 6.759, 7.0], [-11.765, 6.008, 7.0], [-15.77, 5.257, 7.0], [-6.258, 0.0, 7.0], [-6.508, 10.514, 7.0], [-10.514, 9.763, 7.0], [-14.519, 9.012, 7.0]]}, "structure_after_dft": {"cell_A": [[3.755, 11.265, 0.0], [-18.774, 0.0, 0.0], [0.0, 0.0, 27.684]], "symbols": ["Sn", "Sn", "O", "O", "Sn", "Sn", "O", "O", "Sn", "Sn", "O", "O", "Sn", "Sn", "O", "O", "Sn", "Sn", "O", "O", "Sn", "Sn", "O", "O", "Sn", "Sn", "O", "O", "Sn", "Sn", "O", "O", "Sn", "Sn", "O", "O", "Sn", "Sn", "O", "O", "Sn", "Sn", "O", "O", "Sn", "Sn", "O", "O", "Sn", "Sn", "O", "O", "Sn", "Sn", "O", "O", "Sn", "Sn", "O", "O", "Te", "Te", "Te", "Te", "Te", "Te", "Te", "Te", "Te", "Te", "Te", "Te", "Te", "Te", "Te", "Ir", "Ir", "Ir", "Ir", "Ir", "Ir", "Ir", "Ir", "Ir", "Ir", "Ir", "Ir", "Ir", "Ir", "Ir", "Te", "Te", "Te", "Te", "Te", "Te", "Te", "Te", "Te", "Te", "Te", "Te", "Te", "Te", "Te", "Te", "Te", "Te", "Te", "Te", "Te", "Te", "Te", "Te", "Te", "Te", "Te", "Te", "Te", "Te", "Ir", "Ir", "Ir", "Ir", "Ir", "Ir", "Ir", "Ir", "Ir", "Ir", "Ir", "Ir", "Ir", "Ir", "Ir", "Te", "Te", "Te", "Te", "Te", "Te", "Te", "Te", "Te", "Te", "Te", "Te", "Te", "Te", "Te"], "positions_A": [[-17.573, 7.157, 20.182], [-15.649, 9.069, 17.88], [-17.605, 8.981, 18.93], [-15.693, 7.15, 18.993], [-17.657, 10.784, 20.24], [-15.724, 12.816, 18.068], [-17.627, 12.721, 19.2], [-15.725, 10.868, 19.156], [-17.646, 14.549, 20.466], [-15.825, 16.439, 18.03], [-17.647, 16.476, 19.353], [-15.755, 14.651, 19.327], [-13.858, 7.12, 20.212], [-11.83, 9.132, 18.159], [-13.797, 9.042, 19.133], [-11.923, 7.152, 19.12], [-13.92, 10.868, 20.43], [-12.032, 12.772, 18.13], [-13.875, 12.797, 19.348], [-11.97, 10.947, 19.411], [-13.83, 14.746, 20.388], [-11.985, 16.508, 17.85], [-13.861, 16.538, 19.051], [-11.97, 14.717, 19.165], [-10.192, 7.015, 20.495], [-8.263, 8.973, 18.362], [-10.102, 9.024, 19.571], [-8.247, 7.071, 19.482], [-10.116, 11.001, 20.593], [-8.325, 12.684, 18.027], [-10.134, 12.809, 19.284], [-8.262, 10.92, 19.394], [-10.055, 14.77, 20.264], [-8.142, 16.576, 17.87], [-10.055, 16.563, 18.968], [-8.224, 14.657, 19.002], [-6.367, 7.044, 20.654], [-4.652, 8.853, 18.147], [-6.418, 8.972, 19.532], [-4.529, 7.071, 19.444], [-6.325, 10.966, 20.463], [-4.538, 12.683, 17.919], [-6.398, 12.734, 19.114], [-4.553, 10.815, 19.152], [-6.383, 14.614, 20.246], [-4.378, 16.565, 18.119], [-6.334, 16.505, 19.136], [-4.489, 14.587, 19.095], [-2.55, 7.136, 20.419], [-0.793, 8.926, 17.877], [-2.666, 8.936, 19.093], [-0.746, 7.104, 19.131], [-2.619, 10.814, 20.253], [-0.728, 12.755, 17.964], [-2.654, 12.672, 19.085], [-0.753, 10.805, 19.056], [-2.683, 14.469, 20.392], [-0.752, 16.462, 18.216], [-2.606, 16.452, 19.437], [-0.764, 14.543, 19.309], [0.057, -0.057, 14.935], [1.258, 3.685, 15.012], [-2.719, 3.02, 14.983], [-6.678, 2.299, 14.874], [-10.656, 1.49, 14.818], [-14.676, 0.667, 14.883], [2.496, 7.457, 14.924], [-1.504, 6.807, 14.928], [-5.508, 6.075, 14.872], [-9.518, 5.234, 14.858], [-13.518, 4.417, 14.919], [-0.187, 10.558, 14.887], [-4.172, 9.85, 14.813], [-8.203, 9.017, 14.772], [-12.262, 8.172, 14.866], [-0.518, 2.223, 13.683], [0.704, 5.95, 13.71], [-3.269, 5.276, 13.68], [-7.268, 4.553, 13.618], [-11.302, 3.75, 13.612], [-15.323, 2.938, 13.678], [2.028, 9.732, 13.657], [-1.946, 9.053, 13.607], [-5.956, 8.324, 13.58], [-10.026, 7.503, 13.614], [-14.07, 6.686, 13.666], [-4.459, 1.553, 13.604], [-8.433, 0.83, 13.532], [-8.712, 11.284, 13.57], [-12.752, 10.465, 13.655], [-2.261, 0.742, 12.295], [-1.07, 4.478, 12.34], [-5.034, 3.811, 12.284], [-9.059, 3.088, 12.235], [-13.11, 2.276, 12.262], [-17.102, 1.466, 12.319], [0.251, 8.22, 12.309], [-3.726, 7.534, 12.277], [-7.772, 6.814, 12.264], [-11.848, 6.012, 12.284], [-15.882, 5.195, 12.335], [-6.21, 0.055, 12.231], [-6.471, 10.589, 12.207], [-10.538, 9.78, 12.266], [-14.553, 8.969, 12.31], [0.0, 0.0, 9.635], [1.252, 3.755, 9.635], [-2.754, 3.004, 9.635], [-6.759, 2.253, 9.635], [-10.764, 1.502, 9.635], [-14.769, 0.751, 9.635], [2.503, 7.51, 9.635], [-1.502, 6.759, 9.635], [-5.507, 6.008, 9.635], [-9.512, 5.257, 9.635], [-13.518, 4.506, 9.635], [-0.25, 10.514, 9.635], [-4.256, 9.763, 9.635], [-8.261, 9.012, 9.635], [-12.266, 8.261, 9.635], [-0.501, 2.253, 8.311], [0.751, 6.008, 8.311], [-3.254, 5.257, 8.311], [-7.259, 4.506, 8.311], [-11.265, 3.755, 8.311], [-15.27, 3.004, 8.311], [2.003, 9.763, 8.311], [-2.003, 9.012, 8.311], [-6.008, 8.261, 8.311], [-10.013, 7.51, 8.311], [-14.018, 6.759, 8.311], [-4.506, 1.502, 8.311], [-8.511, 0.751, 8.311], [-8.761, 11.265, 8.311], [-12.767, 10.514, 8.311], [-2.253, 0.751, 7.011], [-1.001, 4.506, 7.011], [-5.006, 3.755, 7.011], [-9.012, 3.004, 7.011], [-13.017, 2.253, 7.011], [-17.022, 1.502, 7.011], [0.25, 8.261, 7.011], [-3.755, 7.51, 7.011], [-7.76, 6.759, 7.011], [-11.765, 6.008, 7.011], [-15.77, 5.257, 7.011], [-6.258, 0.0, 7.011], [-6.508, 10.514, 7.011], [-10.514, 9.763, 7.011], [-14.519, 9.012, 7.011]]}}], "notes_on_the_results": {"notes": ["in the first cell, the contact's top layer has distorted, by up to 0.44 Å, as in a charge density wave that fits this cell or by the sheet's pull, while the slab's bottom was held flat, so the barriers include any change that this makes in the contact", "in the second cell, the contact's top layer has distorted, by up to 0.15 Å, as in a charge density wave that fits this cell or by the sheet's pull, while the slab's bottom was held flat, so the barriers include any change that this makes in the contact", "in the second cell, the learned potential slid the contact's top layer out of its crystal's stacking, so a second start was made with that slide forbidden; once DFT had relaxed both freely, both had the crystal's stacking, and the lower in energy is given", "in the second cell, the atoms of the sheet's lowest plane lie from 2.96 to 3.47 Å over the contact's top plane, and the barriers are means over places that differ by up to 0.06 eV"]}, "run_times": ["starting structure from the learned potential PET-MAD, 3 runs (146 to 150 atoms): 100 to 129 s each on 16 vCPUs (AMD EPYC).", "r²SCAN+rVV10 relaxation in our DFT code, 3 runs (146 to 150 atoms): 1,502 to 4,586 s each on 60 vCPUs (AMD EPYC, Intel Xeon).", "r²SCAN+rVV10 single point in our DFT code, 2 runs (146 to 150 atoms): 248 to 258 s each on 60 vCPUs (AMD EPYC, Intel Xeon).", "r²SCAN+rVV10 single points on the whole and its two parts in our DFT code, 2 runs (146 to 150 atoms): 557 to 616 s each on 60 vCPUs (AMD EPYC, Intel Xeon).", "single point in r²SCAN+rVV10, in our DFT code, 2 runs (90 atoms): 162 to 270 s each on 16 vCPUs (AMD EPYC, Intel Xeon)."]}